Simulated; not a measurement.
{"formula": "KTlBeCl4", "space_group": "P2_1/m", "property": "orbital make-up of the electronic states", "method": {"name": "r²SCAN+rVV10, with Löwdin's projections of the states", "program": "our DFT code", "known_error": "In our tests on 61 crystals, our DFT code and VASP agreed within 0.05 eV on a centre and 1 point on a share nine times in ten, but another choice of orbitals often changes a share by 10 to 60% of itself, and typically moves a centre by 0.1 eV, or by 0.3 for an early metal's d and 0.7 for a metal's p."}, "notes": ["Our DFT code projects the states on free atoms' orbitals, made orthogonal by Löwdin's method, and our own script averages over energy, so counts and shares are approximate.", "A shell's centre is the mean energy of the middle 80% of its filled states, over all its element's atoms, and its marks are the means around their 10% and 90% points. Its count includes its share of the bonds, so a formally empty shell has one too.", "Energies are from the valence-band top, and states are counted down to −17 eV. A shell may have gaps between its marks, so its centre is a mean and needn't be a level. Weight in a distant band can pull a mark far out, and the centre too.", "The shares of the highest filled and the lowest empty state are means over any states that are degenerate with them. Those within 0.3 eV can differ, since a flatter band nearby can outweigh that state.", "The rest of the states lies in shells that aren't named, such as most elements' outer s, or in no orbital, as between the atoms. Most metals' empty p shells aren't projected on, so their neighbours' counts and shares take in part of that weight.", "These states are calculated without spin–orbit coupling, which would split Tl 6p.", "The remaining notes are on the crystal's structure and ground state.", "Without spin–orbit coupling, the gap in r²SCAN+rVV10 of a halide of Tl or Pb is typically about 10% too narrow.", "With spin–orbit coupling a gap in r²SCAN+rVV10 is usually too narrow, so it needn't be nearer the real one than the gap without."], "values": {"filled_shells": {"K 3p": {"electrons_per_atom": 6.0, "centre_eV": -11.45, "lower_mark_eV": -11.5, "upper_mark_eV": -11.4}, "Tl 6s": {"electrons_per_atom": 1.9, "centre_eV": -2.54, "lower_mark_eV": -4.2, "upper_mark_eV": -0.2}, "Tl 6p": {"electrons_per_atom": 0.7, "centre_eV": null, "lower_mark_eV": null, "upper_mark_eV": -0.9}, "Cl 3p": {"electrons_per_atom": 5.5, "centre_eV": -1.55, "lower_mark_eV": -3.4, "upper_mark_eV": -0.5}}, "shares_within_0.3_eV_of_the_valence_band_top_percent": {"Cl 3p": 68, "Tl 6s": 29, "Tl 6p": 1, "the rest": 2}, "shares_within_0.3_eV_of_the_conduction_band_bottom_percent": {"Tl 6p": 76, "Cl 3p": 6, "Tl 6s": 1, "the rest": 18}, "shares_of_the_highest_filled_state_percent": {"Cl 3p": 67, "Tl 6s": 31, "Tl 6p": 1, "the rest": 1}, "shares_of_the_lowest_empty_state_percent": {"Tl 6p": 77, "Cl 3p": 5, "the rest": 17}}, "structure": {"cell": {"a": 6.319, "b": 6.682, "c": 8.937, "beta": 109.91}, "sites": [["K", "2e", 0.2004, 0.25, 0.0275], ["Tl", "2e", 0.3283, 0.25, 0.5932], ["Be", "2e", 0.8235, 0.25, 0.224], ["Cl", "2e", 0.5983, 0.25, 0.3382], ["Cl", "2e", 0.6689, 0.25, 0.9811], ["Cl", "4f", -0.0237, 0.5059, 0.716]], "relaxed_in": "r²SCAN+rVV10", "starting_structure": "a calculated one from the Alexandria database"}, "ground_state": {"method": "r²SCAN+rVV10", "program": "our DFT code", "energy_above_hull_meV_per_atom": 0, "magnetic_order": "none"}, "notes_on_the_results": {"notes": ["Part of Tl 6p lies far down, among the s bands, which pull its lower mark down to −14.1 eV, and can pull its centre too, which comes out at −4.01 eV, so neither is given as a value.", "The highest energy at which K 3p holds most of the states is −11.32 eV, and the next band begins 2.05 eV above that."]}, "run_times": {"this_property": ["Our DFT code, r²SCAN+rVV10 single point with density of states (14 atoms, 60 k-points, 630-point k-mesh for the density of states): 30 s on 16 vCPUs (Intel Xeon)."]}}